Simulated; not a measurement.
{"material": "amorphous SiO₂/largely crystalline HfO₂ with an oxide layer of 50% Lu and 50% Yb", "family": "dipole layers between amorphous silica and largely crystalline hafnia", "design": {"dopant": "Lu", "codopant": "Yb", "share": 50}, "added_cations_1e14_per_cm2": {"Lu": 3.63, "Yb": 3.63}, "method": "Learned potentials made this structure. NEP89 quenched the two films, and PET-MAD relaxed them, and then, with every mass set to 25 u, melted the middle of the stack at 5000 K, held it at 3200 K for 4.5 ps, cooled it to 1400 K in 9 ps and then to 100 K, and relaxed it. r²SCAN in VASP at 420 eV (PAW, Γ point, dipole correction) then relaxed it for up to 12 steps, towards 0.12 eV/Å. Atoms tagged 0 stayed where the potentials put them, and those tagged 2 moved as one body. A threshold shift is the vacuum step of a blank, which is the same stack with a layer of HfO₂, less this stack's. The learned potential is poor for open 4f shells, so it melted Lu in place of Yb, and only the DFT relaxation tells the two apart. There Yb is trivalent, with its 4f electrons held in the core, so their levels are left out of the gap. Our DFT code has no PAW file of Eu, Gd or Yb with 4f in the core, so VASP calculated these cells. The undoped ones are our DFT code's.", "check_against_measurements": "This method missed its check: for six elements, differences between mean shifts were 0.32 V off, where 0.25 was allowed and predicting no change gives 0.44. That supports a large change's direction, and not its size. The other quantities are unchecked. No measured shift was compared for Lu. No measured shift was compared for Yb.", "limits": "There is no silicon channel, gate metal or fixed charge, and the layer was put at the interface by hand. The potentials have no explicit long-range electrostatics. PET-MAD's energies favour large dipoles more than r²SCAN's do, so it probably exaggerates differences between layers. The slab's free faces can set its gap. The melt's height is fixed by an assumed volume for each oxide, which the added thickness mostly repeats.", "note": "This is one small glass. Its step scatters from glass to glass by 0.6 to 1.2 V, depending on the layer, so only the mean of many is a prediction. A state's shares are of its weight inside VASP's PAW spheres, and another division would give other shares.", "zero_of_the_shifts": "The blank only adds HfO₂ to HfO₂, which should shift nothing, yet its vacuum step lies 0.26 ± 0.05 V from that of the stack with no layer, for an unknown cause. So the zero of these shifts is unsure by about that much, and those from the blank were mostly more negative than the measured ones.", "threshold_shift_of_all_cells_V": {"mean": -0.288, "standard_error": 0.083, "cells": 128, "mean_from_the_stack_with_no_layer": -0.023}, "r2SCAN": {"vacuum_step_hafnia_less_silica_eV": -2.487, "slab_gap_eV": 3.141, "highest_filled_state_shares": {"O": 0.88, "Si": 0.0, "Hf": 0.0, "Yb": 0.1, "Lu": 0.02}, "lowest_empty_state_shares": {"O": 0.14, "Si": 0.0, "Hf": 0.86, "Yb": 0.0, "Lu": 0.0}, "threshold_shift_V": 1.117, "largest_force_left_eV_per_angstrom": 0.213, "dopants": {"Lu": {"effective_coordination_number": 4.81, "oxygen_bond_angstrom": 2.191, "share_of_its_oxygens_on_Si": 0.53, "share_of_its_oxygens_on_Hf": 0.47}, "Yb": {"effective_coordination_number": 4.72, "oxygen_bond_angstrom": 2.161, "share_of_its_oxygens_on_Si": 0.71, "share_of_its_oxygens_on_Hf": 0.29}}, "Si_O_Si_bridges": 39, "oxygens_on_one_Si": 18, "O_O_bonds": 0}, "structure_from_the_learned_potentials": {"cell_angstrom": [10.5, 10.5, 29.0], "elements": "O O Si O O O O Si Si O O Si O O O Si O O Si Si Si O O Si O O O Si O O Si Si O O O O O Si Si O O O Si Si O O Si O O Si O O O O O O O O O Si O Si Si O O O O Si Si O O Si Hf O O O Hf Hf O O O Hf O Hf O Hf Hf O O Hf Hf O O O O Hf O O O O Hf Hf O Hf Hf O O O O O O O O O Hf Hf Hf Hf O O O O O Hf O O Hf O O O O Hf O O O Hf Hf O O O Hf O O O Yb O O Lu O O Yb O Yb Yb O Lu Lu O O O O O Lu O", "tags": "10001011101011000110110111110011001110110101000100010101111001010000100011221212111121222222212221121212211211221112122212211111111212221122122111111111111111111111", "positions_angstrom": [[7.334, 2.138, 9.847], [0.514, 7.755, 7.97], [7.578, 5.099, 6.009], [5.448, 2.96, 7.363], [8.539, 8.879, 12.422], [6.96, 9.418, 5.792], [0.863, 6.839, 14.164], [0.6, 3.55, 16.106], [3.102, 0.268, 9.588], [1.35, 4.02, 5.424], [0.89, 9.471, 12.553], [0.034, 3.964, 6.409], [2.044, 0.67, 10.774], [4.017, 8.716, 12.84], [3.249, 5.728, 5.655], [6.077, 6.374, 8.262], [7.47, 6.648, 5.435], [10.047, 6.288, 9.911], [1.607, 0.502, 12.364], [3.808, 7.034, 6.419], [7.585, 3.202, 11.061], [0.499, 1.563, 12.802], [5.039, 7.69, 5.59], [7.177, 9.444, 11.735], [1.678, 6.549, 11.893], [6.072, 8.379, 11.237], [8.263, 2.595, 12.335], [5.2, 4.839, 10.619], [6.71, 7.757, 7.696], [0.316, 5.029, 7.6], [7.847, 0.748, 9.218], [4.478, 8.739, 11.297], [4.504, 6.445, 7.793], [2.979, 3.756, 7.496], [0.349, 1.983, 16.435], [4.336, 10.126, 10.434], [0.656, 4.05, 11.125], [4.164, 3.02, 8.32], [9.846, 4.94, 10.9], [6.34, 8.092, 14.923], [4.05, 3.232, 5.172], [2.035, 6.023, 9.294], [5.555, 2.891, 5.757], [10.42, 6.299, 15.383], [9.461, 0.794, 8.603], [3.743, 1.508, 8.728], [9.966, 0.881, 7.073], [7.884, 10.182, 10.425], [0.534, 10.145, 6.761], [2.902, 4.169, 5.904], [2.411, 9.718, 8.5], [6.019, 6.007, 9.824], [6.595, 4.036, 5.244], [8.532, 4.281, 10.292], [0.008, 2.388, 6.796], [6.547, 0.033, 12.751], [9.042, 7.101, 15.055], [3.889, 5.415, 11.386], [3.561, 7.756, 10.401], [0.559, 6.25, 8.611], [9.084, 4.483, 5.843], [7.651, 7.587, 15.735], [1.488, 8.949, 7.414], [4.513, 3.813, 9.62], [8.576, 0.774, 6.263], [6.12, 1.372, 5.581], [6.996, 5.216, 7.544], [7.029, 0.372, 6.518], [2.753, 6.403, 10.709], [2.605, 8.134, 6.528], [6.599, 0.377, 8.142], [6.583, 7.89, 6.071], [9.622, 0.527, 19.755], [5.67, 9.092, 20.044], [6.552, 5.586, 23.82], [1.633, 0.338, 22.014], [4.323, 3.851, 19.645], [2.744, 9.085, 22.296], [8.202, 3.805, 18.155], [9.409, 3.836, 21.816], [3.023, 3.932, 18.068], [1.721, 5.741, 18.374], [8.583, 9.164, 20.084], [9.586, 3.851, 19.644], [4.109, 2.088, 23.784], [1.988, 9.094, 17.754], [0.157, 0.335, 23.401], [4.163, 0.339, 21.82], [9.358, 2.088, 23.775], [2.746, 2.088, 22.305], [7.994, 5.585, 22.292], [9.356, 5.591, 23.772], [6.553, 9.081, 23.821], [0.69, 6.473, 16.763], [1.3, 2.086, 23.828], [5.408, 0.332, 23.405], [4.16, 3.835, 21.821], [1.995, 3.724, 15.286], [0.286, 5.482, 19.798], [6.879, 3.833, 22.013], [4.392, 0.293, 19.679], [5.407, 7.333, 23.398], [10.188, 4.635, 15.188], [5.407, 3.834, 23.406], [7.995, 2.085, 22.298], [8.26, 5.449, 20.179], [3.002, 5.648, 20.105], [1.63, 3.836, 22.015], [5.666, 3.705, 17.889], [5.668, 7.712, 17.998], [9.407, 7.335, 21.809], [6.88, 0.334, 22.011], [0.796, 7.832, 18.931], [8.65, 0.745, 14.911], [7.029, 5.506, 18.336], [0.155, 3.836, 23.404], [4.86, 7.341, 16.128], [2.744, 5.588, 22.298], [1.299, 5.588, 23.822], [9.411, 0.34, 21.813], [8.163, 7.222, 18.507], [4.158, 7.333, 21.814], [6.552, 2.082, 23.824], [6.887, 2.104, 18.49], [3.044, 2.084, 20.121], [8.211, 2.119, 20.15], [7.123, 9.163, 18.507], [5.89, 0.325, 18.176], [3.122, 0.284, 18.066], [3.78, 8.95, 15.658], [0.535, 4.044, 17.723], [0.155, 7.335, 23.396], [3.089, 9.072, 20.08], [1.626, 7.336, 22.004], [4.11, 9.084, 23.771], [7.994, 9.084, 22.29], [4.387, 7.447, 19.68], [0.544, 10.468, 18.479], [6.878, 7.335, 22.003], [1.301, 9.082, 23.821], [9.636, 7.21, 19.782], [9.359, 9.086, 23.766], [4.108, 5.588, 23.776], [0.253, 2.22, 19.831], [8.984, 0.808, 12.975], [1.051, 9.325, 16.029], [6.998, 6.216, 16.422], [1.736, 1.962, 18.34], [2.821, 0.386, 13.464], [8.052, 8.891, 16.654], [10.238, 7.649, 12.272], [9.644, 5.585, 12.405], [2.249, 8.76, 14.149], [9.735, 0.053, 16.383], [3.169, 7.274, 17.921], [4.088, 3.608, 16.023], [4.904, 0.107, 14.212], [5.531, 2.143, 19.934], [4.222, 5.649, 15.545], [8.39, 0.549, 18.156], [5.509, 5.614, 19.669], [4.848, 1.883, 15.23], [1.051, 4.684, 13.069], [6.226, 4.002, 11.513]]}, "structure_after_r2SCAN": {"cell_angstrom": [10.5, 10.5, 29.0], "elements": "O O Si O O O O Si Si O O Si O O O Si O O Si Si Si O O Si O O O Si O O Si Si O O O O O Si Si O O O Si Si O O Si O O Si O O O O O O O O O Si O Si Si O O O O Si Si O O Si Hf O O O Hf Hf O O O Hf O Hf O Hf Hf O O Hf Hf O O O O Hf O O O O Hf Hf O Hf Hf O O O O O O O O O Hf Hf Hf Hf O O O O O Hf O O Hf O O O O Hf O O O Hf Hf O O O Hf O O O Yb O O Lu O O Yb O Yb Yb O Lu Lu O O O O O Lu O", "tags": "10001011101011000110110111110011001110110101000100010101111001010000100011221212111121222222212221121212211211221112122212211111111212221122122111111111111111111111", "positions_angstrom": [[7.354, 2.252, 9.75], [0.514, 7.755, 7.97], [7.578, 5.099, 6.009], [5.448, 2.96, 7.363], [8.61, 8.978, 12.391], [6.96, 9.418, 5.792], [1.216, 6.855, 14.095], [0.964, 3.683, 15.877], [3.127, 0.263, 9.549], [1.35, 4.02, 5.424], [0.924, 9.612, 12.598], [0.034, 3.964, 6.409], [2.071, 0.686, 10.721], [4.173, 8.657, 12.717], [3.249, 5.728, 5.655], [6.077, 6.374, 8.262], [7.47, 6.648, 5.435], [10.069, 6.331, 9.908], [1.725, 0.596, 12.321], [3.808, 7.034, 6.419], [7.596, 3.254, 11.023], [0.695, 1.73, 12.758], [5.039, 7.69, 5.59], [7.25, 9.53, 11.695], [1.735, 6.771, 11.747], [6.225, 8.435, 11.106], [8.313, 2.593, 12.247], [5.185, 4.831, 10.624], [6.71, 7.757, 7.696], [0.316, 5.029, 7.6], [7.854, 0.825, 9.186], [4.624, 8.734, 11.175], [4.504, 6.445, 7.793], [2.979, 3.756, 7.496], [0.763, 2.113, 16.181], [4.376, 10.132, 10.379], [0.765, 4.157, 11.041], [4.164, 3.02, 8.32], [9.907, 5.0, 10.909], [6.652, 8.282, 14.646], [4.05, 3.232, 5.172], [2.072, 6.052, 9.222], [5.555, 2.891, 5.757], [10.669, 6.378, 15.235], [9.461, 0.794, 8.603], [3.743, 1.508, 8.728], [9.966, 0.881, 7.073], [7.967, 10.334, 10.446], [0.534, 10.145, 6.761], [2.902, 4.169, 5.904], [2.411, 9.718, 8.5], [6.002, 5.991, 9.828], [6.595, 4.036, 5.244], [8.552, 4.385, 10.353], [0.008, 2.388, 6.796], [6.57, 0.112, 12.668], [9.37, 7.257, 14.705], [3.83, 5.402, 11.371], [3.769, 7.716, 10.256], [0.559, 6.25, 8.611], [9.084, 4.483, 5.843], [7.986, 7.787, 15.417], [1.488, 8.949, 7.414], [4.508, 3.794, 9.636], [8.576, 0.774, 6.263], [6.12, 1.372, 5.581], [6.996, 5.216, 7.544], [7.029, 0.372, 6.518], [2.814, 6.479, 10.593], [2.605, 8.134, 6.528], [6.599, 0.377, 8.142], [6.583, 7.89, 6.071], [10.069, 0.726, 19.41], [6.133, 9.3, 19.73], [7.048, 5.796, 23.454], [2.129, 0.548, 21.648], [4.789, 4.064, 19.29], [3.24, 9.295, 21.93], [8.668, 3.988, 17.815], [9.906, 4.047, 21.45], [3.465, 4.139, 17.754], [2.137, 5.925, 18.095], [9.056, 9.37, 19.746], [10.063, 4.038, 19.296], [4.605, 2.298, 23.419], [2.45, 9.291, 17.475], [0.653, 0.545, 23.036], [4.659, 0.549, 21.454], [9.854, 2.298, 23.41], [3.243, 2.298, 21.939], [8.49, 5.796, 21.927], [9.852, 5.801, 23.406], [7.049, 9.291, 23.455], [0.754, 6.59, 16.698], [1.796, 2.296, 23.462], [5.904, 0.542, 23.039], [4.656, 4.045, 21.455], [2.336, 3.955, 15.044], [0.731, 5.682, 19.509], [7.375, 4.044, 21.648], [4.87, 0.508, 19.329], [5.903, 7.543, 23.033], [10.45, 4.723, 15.043], [5.904, 4.044, 23.04], [8.491, 2.295, 21.932], [8.725, 5.626, 19.824], [3.457, 5.844, 19.776], [2.126, 4.046, 21.649], [6.111, 3.916, 17.555], [6.02, 8.03, 17.646], [9.903, 7.545, 21.443], [7.376, 0.544, 21.645], [1.272, 8.043, 18.675], [8.949, 0.831, 14.683], [7.494, 5.666, 18.013], [0.651, 4.046, 23.038], [5.185, 7.563, 15.84], [3.24, 5.798, 21.933], [1.795, 5.798, 23.456], [9.907, 0.55, 21.448], [8.511, 7.435, 18.244], [4.654, 7.543, 21.449], [7.048, 2.292, 23.459], [7.344, 2.305, 18.138], [3.516, 2.297, 19.783], [8.668, 2.323, 19.799], [7.555, 9.364, 18.194], [6.345, 0.539, 17.86], [3.579, 0.49, 17.767], [4.019, 9.137, 15.49], [0.992, 4.161, 17.497], [0.651, 7.545, 23.03], [3.562, 9.278, 19.73], [2.122, 7.546, 21.638], [4.606, 9.294, 23.405], [8.49, 9.295, 21.925], [4.838, 7.659, 19.326], [1.024, 10.668, 18.203], [7.374, 7.545, 21.637], [1.797, 9.293, 23.455], [10.08, 7.405, 19.414], [9.855, 9.296, 23.4], [4.604, 5.798, 23.41], [0.701, 2.402, 19.515], [9.218, 0.843, 12.738], [1.376, 9.389, 15.834], [7.383, 6.42, 16.148], [2.188, 2.123, 18.057], [3.002, 0.416, 13.324], [8.443, 9.049, 16.353], [10.281, 7.729, 12.334], [9.836, 5.64, 12.421], [2.461, 8.775, 13.973], [10.136, 0.209, 16.094], [3.561, 7.422, 17.602], [4.449, 3.87, 15.749], [5.022, 0.286, 14.088], [5.995, 2.366, 19.578], [4.549, 5.883, 15.24], [8.829, 0.732, 17.834], [5.949, 5.84, 19.289], [5.058, 2.046, 15.101], [1.362, 4.835, 12.891], [6.22, 4.006, 11.53]]}, "run_times": ["melt and quench of 2 cells with the learned potential PET-MAD, 64 runs (164 atoms): 2,031 to 5,452 s each on 4 vCPUs (AMD EPYC, Intel Xeon).", "r²SCAN relaxation in VASP, 128 runs (164 atoms): 2,058 to 8,592 s each on 16 vCPUs (AMD EPYC, Intel Xeon).", "HSE06 single point in VASP, 4 runs (164 atoms): 1,301 to 2,022 s each on 16 vCPUs (AMD EPYC, Intel Xeon)."]}